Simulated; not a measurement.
{"formula": "ScHBrCl", "space_group": "P6_3mc", "property": "lattice thermal conductivity", "of": {"temperature_K": 300}, "method": {"name": "the phonons' Boltzmann equation with three-phonon, four-phonon and isotope scattering, and wave-like tunnelling between branches, on forces from r²SCAN+rVV10", "program": "The DFT code, phono3py 4.13 and FourPhonon 1.3, with our own scripts for the force constants", "known_error": "In our test of r²SCAN+rVV10 near 300 K on 14 crystals of layers or chains, and none of molecules, it was typically a factor of 1.4 from the measured value, and mostly too high. None of those was a metal or a magnet, or held hydrogen."}, "notes": ["Br and Cl are ordered here on sites with like surroundings, over which a real sample may mix them at random. The conductivity is the ordered model's. Scattering by disorder is left out, so the disordered alloy's may be several times lower, above all where it mixes unlike masses.", "The conductivity is a mean over directions, for the perfect lattice as it is at 0 K, whether or not that survives to this temperature.", "The force constants were fitted to the forces in 108 randomly displaced supercells, with Born charges found by perturbation theory with r²SCAN.", "Across weak bonds the value is the least sure: in three layered crystals, other random supercells moved it by 11 to 24%, and the ratio of the best direction to the worst by up to 37%.", "The strongest bonds set the cubic forces' share, which says little of a loosely held atom.", "The carriers' medians are weighted by the heat that each mode carries, and that of the free path needn't be the product of the other two. These medians follow whichever modes still carry the heat, so more scattering can raise them.", "The carriers' speed along a direction is only its part that way, and the figures that name no direction are of the mean.", "Branches are counted from the lowest at each wavevector.", "The phonons' mesh has 1,445 wavevectors, and a listed mode's share of the heat is that of all its equivalent wavevectors together. The modes nearest Γ also stand for the longer waves that the mesh misses, so their shares, and those of the lowest frequencies, depend on the mesh.", "Tunnelling between branches is in the conductivity, and is left out of the shares of the heat and of the medians.", "The grains' walls are taken to scatter every phonon. The values by axis within one grain include tunnelling.", "Hydrogen's zero-point motion is large, and its effect on the force constants is left out. In our test, r²SCAN gave LiH 1.5 times its measured conductivity, and NaH 3 times a pressed pellet's.", "Wavevectors q are in the reciprocal axes of the conventional cell.", "The remaining notes are on the crystal's structure and ground state.", "The gap of a halide in r²SCAN+rVV10 is typically 25 to 35% too narrow, by our tests."], "caution": "Some of these results are doubtful; see the notes after them.", "values": {"conductivity_W_per_m_K": 9.8, "conductivity_by_axis_W_per_m_K": {"a": 14, "b": 14, "c": 1.4}, "isotopically_pure_conductivity_W_per_m_K": 10, "conductivity_in_100_nm_grains_W_per_m_K": 6.8, "conductivity_by_axis_within_one_100_nm_grain_W_per_m_K": {"a": 9.8, "b": 9.8, "c": 0.75}, "frequency_below_which_heat_is_carried_in_100_nm_grains_cm-1": {"50%": 86, "90%": 164}, "percent_of_heat_by_the_lowest_three_branches_in_100_nm_grains": 47, "lattice_thermal_diffusivity_mm2_per_s": 5.8, "isochoric_heat_capacity_MJ_per_m3_K": 1.69, "heat_carriers": {"median_free_path_nm": 32, "median_speed_km_per_s": 2.9, "median_lifetime_ps": 9.4, "percent_of_heat_capacity_that_carries_half_the_heat": 3.9}, "heat_carriers_along_the_best_direction": {"median_speed_km_per_s": 2.6, "median_lifetime_ps": 9.3, "percent_of_heat_capacity_that_carries_half_the_heat": 2.4}, "heat_carriers_along_the_worst_direction": {"median_speed_km_per_s": 1.8, "median_lifetime_ps": 25, "percent_of_heat_capacity_that_carries_half_the_heat": 0.13}, "frequency_below_which_heat_is_carried_cm-1": {"50%": 73, "90%": 143}, "percent_of_heat_by_frequency_cm-1": {"0 to 25": 7, "25 to 50": 26, "50 to 75": 21, "75 to 100": 17, "100 to 125": 14, "125 to 150": 6, "150 to 175": 3, "175 to 200": 1, "200 to 225": 1, "over 225": 4}, "percent_of_heat_by_branch": {"1": 19, "2": 17, "3": 11, "4": 15, "5": 17, "6": 11, "7 to 24": 10}, "modes_that_carry_the_most_heat": [{"branch": 4, "at": "q = (1/17, 0, 1/5)", "equivalent_wavevectors": 12, "frequency_cm-1": 38, "speed_km_per_s": 5.6, "lifetime_ps": 32, "percent_of_heat": 3.9}, {"branch": 4, "at": "q = (1/17, 0, 0)", "equivalent_wavevectors": 6, "frequency_cm-1": 38, "speed_km_per_s": 5.7, "lifetime_ps": 35, "percent_of_heat": 2.7}, {"branch": 5, "at": "q = (1/17, 0, 2/5)", "equivalent_wavevectors": 12, "frequency_cm-1": 40, "speed_km_per_s": 5.1, "lifetime_ps": 28, "percent_of_heat": 2.4}, {"branch": 2, "at": "q = (1/17, 0, 1/5)", "equivalent_wavevectors": 12, "frequency_cm-1": 23, "speed_km_per_s": 3.3, "lifetime_ps": 36, "percent_of_heat": 1.6}, {"branch": 5, "at": "q = (1/17, 0, 1/5)", "equivalent_wavevectors": 12, "frequency_cm-1": 42, "speed_km_per_s": 4.3, "lifetime_ps": 25, "percent_of_heat": 1.4}, {"branch": 5, "at": "q = (1/17, 1/17, 1/5)", "equivalent_wavevectors": 12, "frequency_cm-1": 64, "speed_km_per_s": 5.2, "lifetime_ps": 14, "percent_of_heat": 1.3}, {"branch": 2, "at": "q = (1/17, 0, 0)", "equivalent_wavevectors": 6, "frequency_cm-1": 22, "speed_km_per_s": 3.4, "lifetime_ps": 45, "percent_of_heat": 1.2}, {"branch": 1, "at": "q = (1/17, 0, 2/5)", "equivalent_wavevectors": 12, "frequency_cm-1": 26, "speed_km_per_s": 3.0, "lifetime_ps": 38, "percent_of_heat": 1.2}], "heat_capacity_weighted_anharmonic_linewidth_percent_of_frequency": 1.1, "cubic_forces_at_classical_thermal_displacements_percent_of_harmonic": 18, "four_phonon_percent_of_heat_carrying_phonons_scattering": 5, "tunnelling_percent_of_conductivity": 1}, "structure": {"cell": {"a": 3.528, "c": 13.355}, "sites": [["Sc", "2a", 0, 0, 0], ["H", "2b", "1/3", "2/3", 0.0021], ["Br", "2b", "1/3", "2/3", 0.6391], ["Cl", "2b", "1/3", "2/3", 0.3748]], "relaxed_in": "r²SCAN+rVV10", "starting_structure": "a calculated one from the Open Quantum Materials Database"}, "ground_state": {"method": "r²SCAN+rVV10", "program": "dft", "energy_above_hull_meV_per_atom": 4, "magnetic_order": "none"}, "notes_on_the_results": {"notes": ["The conductivity would be 6% higher without four-phonon scattering, and 7% lower in the relaxation-time approximation.", "Our own correction for the longest sound waves, which phono3py's mesh samples poorly, gives 6% of the conductivity.", "By the fitted force constants, the lowest optical mode at Γ is 22 cm⁻¹, moving the atoms mostly perpendicular to c, with 50% of its kinetic energy on Br, 29% on Sc and 21% on Cl; and the lowest mode of the waves that double the cell, at A, is 16 cm⁻¹, moving the atoms mostly perpendicular to c, with 50% of its kinetic energy on Br, 28% on Sc and 22% on Cl. Under 40 cm⁻¹ the fit can be off by tens of cm⁻¹, and can hide a weak instability. A mode can be low because its atoms are heavy, so these shares needn't show which atom is held most loosely.", "A separate calculation of its harmonic spectrum, by frozen waves, found no imaginary mode at its own wavevectors."]}, "run_times": {"this_property": ["Drawing of randomly displaced supercells: 1 s on 4 vCPUs (AMD EPYC).", "r²SCAN+rVV10 single point, 110 runs: from 5 s (24 atoms, 4 k-points) to 28 s (24 atoms, 18 k-points) on 4 vCPUs, summing to 29 min.", "r²SCAN+rVV10 single point, 2 runs (40 atoms, 12 k-points): 11 to 15 s each on 16 vCPUs (Intel Xeon).", "r²SCAN DFPT permittivity and Born charges with their ground state (8 atoms, 98 k-points, further k-points of its own for the field's response): 34 s on 4 vCPUs (Intel Xeon).", "phono3py and FourPhonon, phonon Boltzmann transport with three-phonon scattering and randomly sampled four-phonon processes, after a fit of force constants to given forces (8 atoms, 1,445 three-phonon q-points): 2.9 min on 16 vCPUs (Intel Xeon).", "Together these used 2.8 vCPU-hours."]}}